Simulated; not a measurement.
{"formula": "Ta3Ru5", "space_group": "Cmmm", "property": "optical response and colour of a metal", "method": {"name": "r²SCAN", "program": "dft", "known_error": "In our tests on 21 metals, its reflectance near 633 nm missed the measured one by 4 percentage points in the median, but by 19 to 28 in copper, TiN and AuAl₂, and in an earlier test by 38 in VN."}, "notes": ["The spectrum is that of independent particles, without local fields or spin–orbit coupling. The free electrons' damping isn't calculated, but taken as 0.1 eV. The transitions between bands are smeared by 0.1 eV, and their lifetimes, which would smooth peaks and dips, are left out.", "A reflectance is a flat surface's at normal incidence, and the colour is that of its mirror reflection in daylight. They and ε are means over polarisations. The film is free-standing and has that mean ε, and the sunlight is AM1.5G. The sphere is far smaller than the wavelength, and a value for a range is a mean over photon energy. The dip is the lowest clear local minimum from 390 to 750 nm, and its place is only rough.", "The lowest plasmon is taken as the first energy at which ε₁ rises through zero with an ε₂ under 2, or under 5 if that zero is sharp. The strongest peak of energy loss can lie far higher. Over 8 eV ε₁ often grazes zero, so the plasmon can be many eV wide, and another zero could have counted. Its energy hasn't been tested against measurement."], "values": {"unscreened_plasma_energy_of_free_electrons_eV": 4.48, "least_unscreened_plasma_energy_over_polarisations_eV": 3.91, "polarisation_of_plasmon_and_onset": "along c", "lowest_plasmon_eV": 11.32, "interband_onset_eV": null, "reflectance_percent": {"450 nm": 58, "550 nm": 56, "633 nm": 54, "650 nm": 53}, "permittivity_at_633_nm": {"ε1": 15, "ε2": 26}, "dip_in_reflectance": {"wavelength_nm": 650, "reflectance_percent": 53}, "interband_ε2": {"0.5 eV": 53, "0.75 eV": 38, "1 eV": 36, "1.25 eV": 34, "1.5 eV": 30, "2 eV": 27, "3 eV": 32, "5 eV": 17}, "colour_CIELAB": {"L*": 79, "a*": -1, "b*": -3, "C*": 3}, "sunlight_absorbed_by_an_opaque_piece_percent": 41, "daylight_through_a_10_nm_film_percent": 13, "width_of_hyperbolic_range_eV": 0.0, "absorption_of_a_small_sphere_in_water_um2_per_um3": {"400 to 700 nm": 6.9, "700 to 1350 nm": 3.9}, "mean_interband_ε2_from_800_to_2500_nm": 37}, "structure": {"cell": {"a": 6.996, "b": 8.306, "c": 4.179}, "sites": [["Ta", "2a", 0, 0, 0], ["Ta", "4j", 0, 0.2877, 0.5], ["Ru", "2b", 0.5, 0, 0], ["Ru", "4e", 0.25, 0.25, 0], ["Ru", "4h", 0.217, 0, 0.5]], "relaxed_in": "r²SCAN", "starting_structure": "a calculated one from the Alexandria database"}, "ground_state": {"method": "r²SCAN", "program": "dft", "energy_above_hull_meV_per_atom": 39, "magnetic_order": "none"}, "notes_on_the_results": {"notes": ["The free electrons' plasma energy is 4.48 eV (3.9 along a, 4.5 along b and 4.9 along c). The plasmon is given for light polarised along c, where the crystal conducts best. That polarisation's ε₁ first rises through zero at 0.74 eV, but with an ε₂ of 35 that is too damped to count as a plasmon. The lowest zero that is sharp, or has little loss, is the plasmon at 11.32 eV.", "Up to 8 eV, the mean ε₂ of the transitions between bands has a local peak of 35 at 2.5 eV. For light polarised along c, the ε₂ of the transitions between bands is already over 1 at 0.3 eV, the lowest energy that is looked at, so no onset is given. A clear window, in which it stays under 1 just above the plasmon, is looked for only where the plasmon lies under 5 eV.", "At 633 nm, depending on the polarisation, it reflects 55% along a, 50% along b and 56% along c, a contrast of 6 points.", "The absorption of a small sphere of it in water has no strong, clear peak between 0.5 and 5 eV, but rises to 31 μm² per μm³ by 5 eV. The sphere's plasmon needs ε₁ near −3.5 and a small ε₂.", "From 0.69 eV to 1.16 eV, ε₁ is negative for one polarisation and positive for another, and that is the widest of several such stretches. But to count as hyperbolic it has to be larger in size than ε₂ in both, and no such range is 0.05 eV wide. Within that stretch it comes nearest at 0.88 eV, where ε is 12 + 40i along a, −17 + 36i along b and 17 + 36i along c.", "The remaining notes are on the crystal's structure and ground state.", "The crystal lies 39 meV per atom above another structure of this formula, one built by analogy with a form of Ta₂Ru₅Ge, in space group Pbam."]}, "run_times": {"this_property": ["r²SCAN single point with independent-particle optics (8 atoms, 512 k-points, 78 empty bands): 20 min on 4 vCPUs (AMD EPYC)."]}}